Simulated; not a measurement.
{"formula": "CeZnN2", "space_group": "R-3m", "property": "effective masses", "method": {"name": "r²SCAN without spin–orbit coupling or phonons, as the bare bands' conductivity masses, averaged over each edge's carriers at 300 K", "program": "The DFT code and BoltzTraP2 26.3.1"}, "notes": ["A carrier's mass is the harmonic mean over directions.", "The distance to the next band is the least at one k-point, among the states within 0.1 eV of the edge.", "Coordinates of k are in the reciprocal axes of the conventional cell.", "The remaining notes are on the crystal's structure and ground state.", "The gap in r²SCAN is typically 20 to 30% too narrow, by our tests."], "caution": "Some of these results are doubtful; see the notes after them.", "values": {"electron_mass_mₑ": 5.3, "electron_masses_by_direction_mₑ": {"in the ab plane": 7.1, "along c": 3.4}, "electron_density_of_states_mass_mₑ": 15, "effective_density_of_conduction_states_at_300_K_per_cm3": 1.5e+21, "conduction_bottom_at": "zone-boundary point k = (0, 0.5, 1)", "distance_to_the_next_conduction_band_eV": 0.19, "hole_mass_mₑ": 1.3, "hole_masses_by_direction_mₑ": {"in the ab plane": 1.3, "along c": 1.3}, "hole_density_of_states_mass_mₑ": 3.2, "effective_density_of_valence_states_at_300_K_per_cm3": 1.4e+20, "valence_top_at": "zone-boundary point k = (0.5, 0, 0.5)", "distance_to_the_next_valence_band_eV": 0.06}, "structure": {"cell": {"a": 3.698, "c": 17.193}, "sites": [["Ce", "3a", 0, 0, 0], ["Zn", "3b", 0, 0, 0.5], ["N", "6c", 0, 0, 0.395]], "relaxed_in": "r²SCAN", "starting_structure": "a calculated one from the Alexandria database"}, "ground_state": {"method": "r²SCAN", "program": "dft", "energy_above_hull_meV_per_atom": 62, "magnetic_order": "none"}, "notes_on_the_results": {"notes": ["The conduction band may be cerium's 4f, which r²SCAN misplaces.", "The remaining notes are on the crystal's structure and ground state.", "The crystal lies 62 meV per atom above another structure of this formula, one from our own calculations in space group P2_1/c."], "on_the_method": {"known_error": "We have no test on bands as narrow as its electrons', whose masses depend strongly on the functional, and whose real carriers often hop as small polarons."}}, "run_times": {"this_property": ["r²SCAN single point with band energies, 6 runs (4 atoms, 196 k-points): from 6 s (bands at 1 k-point) to 16 s (bands at 320 k-points) on 4 vCPUs (Intel Xeon), summing to 68 s.", "BoltzTraP2, band interpolation and Boltzmann transport (4 atoms, 7 bands, 612 irreducible k-points): 14 s on 4 vCPUs (Intel Xeon).", "Together these used 5.5 vCPU-minutes."]}}